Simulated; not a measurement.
{"formula": "La4Pd3Al", "space_group": "Pmm2", "property": "optical response and colour of a metal", "method": {"name": "r²SCAN", "program": "dft", "known_error": "In our tests on 21 metals, its reflectance near 633 nm missed the measured one by 4 percentage points in the median, but by 19 to 28 in copper, TiN and AuAl₂, and in an earlier test by 38 in VN."}, "notes": ["The spectrum is that of independent particles, without local fields or spin–orbit coupling. The free electrons' damping isn't calculated, but taken as 0.1 eV. The transitions between bands are smeared by 0.1 eV, and their lifetimes, which would smooth peaks and dips, are left out.", "A reflectance is a flat surface's at normal incidence, and the colour is that of its mirror reflection in daylight. They and ε are means over polarisations. The film is free-standing and has that mean ε, and the sunlight is AM1.5G. The sphere is far smaller than the wavelength, and a value for a range is a mean over photon energy.", "r²SCAN misplaces the f levels of La, so the transitions from or to them are unreliable.", "The lowest plasmon is taken as the first energy at which ε₁ rises through zero with an ε₂ under 2, or under 5 if that zero is sharp. The strongest peak of energy loss can lie far higher. Over 8 eV ε₁ often grazes zero, so the plasmon can be many eV wide, and another zero could have counted. Its energy hasn't been tested against measurement."], "values": {"unscreened_plasma_energy_of_free_electrons_eV": 2.86, "least_unscreened_plasma_energy_over_polarisations_eV": 2.01, "polarisation_of_plasmon_and_onset": "along b", "lowest_plasmon_eV": 11.25, "interband_onset_eV": null, "reflectance_percent": {"450 nm": 44, "550 nm": 51, "633 nm": 54, "650 nm": 55}, "permittivity_at_633_nm": {"ε1": -3.8, "ε2": 15}, "interband_ε2": {"0.5 eV": 76, "0.75 eV": 55, "1 eV": 38, "1.25 eV": 26, "1.5 eV": 20, "2 eV": 14, "3 eV": 9.8, "5 eV": 6.1}, "plasmonic_quality_−ε1/ε2_at_633_nm": 0.25, "colour_CIELAB": {"L*": 77, "a*": 1, "b*": 6, "C*": 6}, "sunlight_absorbed_by_an_opaque_piece_percent": 42, "daylight_through_a_10_nm_film_percent": 33, "width_of_hyperbolic_range_eV": 0.0, "absorption_of_a_small_sphere_in_water_um2_per_um3": {"400 to 700 nm": 22, "700 to 1350 nm": 6.1}, "mean_interband_ε2_from_800_to_2500_nm": 40}, "structure": {"cell": {"a": 4.026, "b": 4.588, "c": 11.524}, "sites": [["La", "1a", 0, 0, 0], ["La", "1b", 0, 0.5, 0.2907], ["La", "1c", 0.5, 0, 0.5141], ["La", "1d", 0.5, 0.5, 0.7727], ["Pd", "1a", 0, 0, 0.7245], ["Pd", "1b", 0, 0.5, 0.5576], ["Pd", "1c", 0.5, 0, 0.215], ["Al", "1d", 0.5, 0.5, 0.0765]], "relaxed_in": "r²SCAN", "starting_structure": "a calculated one from the Alexandria database"}, "ground_state": {"method": "r²SCAN", "program": "dft", "energy_above_hull_meV_per_atom": 46, "magnetic_order": "none"}, "notes_on_the_results": {"notes": ["The free electrons' plasma energy is 2.86 eV (3.2 along a, 3.2 along b and 2.0 along c). The plasmon is given for light polarised along b, where the crystal conducts best. That polarisation's ε₁ first rises through zero at 3.11 eV, but with an ε₂ of 8.7 that is too damped to count as a plasmon. The lowest zero that is sharp, or has little loss, is the plasmon at 11.25 eV.", "For light polarised along b, the ε₂ of the transitions between bands is already over 1 at 0.3 eV, the lowest energy that is looked at, so no onset is given. A clear window, in which it stays under 1 just above the plasmon, is looked for only where the plasmon lies under 5 eV.", "At 633 nm, depending on the polarisation, it reflects 53% along a, 51% along b and 59% along c, a contrast of 9 points by the unrounded values.", "The absorption of a small sphere of it in water has no strong, clear peak between 0.5 and 5 eV, but rises to 83 μm² per μm³ by 5 eV. The sphere's plasmon needs ε₁ near −3.5 and a small ε₂.", "From 3.28 eV to 4.00 eV, ε₁ is negative for one polarisation and positive for another, and that is the widest of several such stretches. But to count as hyperbolic it has to be larger in size than ε₂ in both, and no such range is 0.05 eV wide. Within that stretch it comes nearest at 3.44 eV, where ε is 0.30 + 10i along a, 1.7 + 9.1i along b and −1.4 + 10i along c."]}, "run_times": {"this_property": ["r²SCAN single point with independent-particle optics (8 atoms, 288 k-points, 144-point k-mesh for the optics, 175 bands, k·p interpolation between the k-points): 2.7 min on 4 vCPUs (AMD EPYC)."]}}